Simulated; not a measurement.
{"formula": "Hf3Zr2Ga3", "space_group": "P6_3/mcm", "property": "plasma frequency and Fermi velocity", "method": {"name": "r²SCAN", "program": "The DFT code and BoltzTraP2 26.3.1", "known_error": "In our tests on 28 metals, its plasma frequencies missed the measured ones by 13% in the median and were mostly too high, most of all in the magnets Fe and FeSn, at 1.7 and 2.6 times the measured."}, "notes": ["BoltzTraP2 interpolated the bands from 171 irreducible k-points. The sums over the Fermi surface are at 300 K, without spin–orbit coupling. The plasma frequency is Drude's, unscreened. All electrons are taken to have one mean free path λ, which isn't calculated. Correlations that make electrons heavier are left out.", "These are the figures of the magnetic order that is given, and can change much with that order."], "caution": "The crystal's structure or ground state is in some doubt; see the notes after the results.", "values": {"plasma_frequency_eV": 2.3, "rms_fermi_velocity_1e5_m_per_s": 2.6, "resistivity_times_mean_free_path_1e-16_ohm_m2": 26.3, "lowest_plasma_frequency_eV": 1.98, "highest_plasma_frequency_eV": 2.83, "resistivity_times_mean_free_path_along_best_axis_1e-16_ohm_m2": 18.0, "resistivity_times_mean_free_path_along_worst_axis_1e-16_ohm_m2": 34.2, "spin_polarisation_of_current_percent": -9}, "structure": {"cell": {"a": 8.013, "c": 5.712}, "sites": [["Hf", "6g", 0.2413, 0, 0.25], ["Zr", "4d", "1/3", "2/3", 0], ["Ga", "6g", 0.6086, 0, 0.25]], "relaxed_in": "r²SCAN", "starting_structure": "a calculated one, made by putting other elements into a structure from the Materials Project or the Crystallography Open Database and relaxing it with the learned potential PET-OMat"}, "ground_state": {"method": "r²SCAN", "program": "dft", "energy_above_hull_meV_per_atom": 20, "magnetic_order": "ferromagnetic"}, "notes_on_the_results": {"notes": ["The plasma frequency is 1.98 eV in the ab plane and 2.83 along c, with a root mean square of 2.30.", "The resistivity times λ is 34.2 × 10⁻¹⁶ Ω m² in the ab plane and 18.0 along c, with a harmonic mean of 26.3.", "The mean plasma frequency is 1.55 eV for the majority spin and 1.70 eV for the minority spin, which add in squares. In these sums the two spins have 0.31 and 0.29 states per eV and atom, with root-mean-square velocities of 2.44 and 2.75 × 10⁵ m/s. With one relaxation time, the current's spin polarisation is 9%, in favour of the minority spin.", "The remaining notes are on the crystal's structure and ground state.", "DFT often gives a metal weak moments that the real one lacks, so this one's may not be real."]}, "run_times": {"this_property": ["r²SCAN single point with band energies, 5 runs (16 atoms, 324 k-points, spin-polarised): from 44 s (bands at 35 k-points) to 3.4 min (bands at 320 k-points) on 16 vCPUs, summing to 8.1 min.", "BoltzTraP2, band interpolation and Boltzmann transport, 3 runs (16 atoms, 16 bands): from 4 s (35 irreducible k-points) to 4 s (171 irreducible k-points) on 4 vCPUs (AMD EPYC), summing to 12 s.", "Together these used 2.2 vCPU-hours."]}}